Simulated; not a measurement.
{"formula": "BaZn2Ti2O7", "space_group": "Imm2", "property": "Pockels effect", "method": {"name": "r²SCAN perturbation theory for χ⁽²⁾, the Raman tensors, the Born charges and the vibrations at Γ, in a clamped cell at 0 K and at low optical frequency", "program": "The DFT code, with our own scripts for combining those by Veithen, Gonze and Ghosez's formula", "known_error": "In our tests on ten bulk crystals with gaps over 1.5 eV in r²SCAN, a main entry was typically 16% from the measured one and 0.6 to 1.3 times it, but three or four times off against films of AlN and GaN, and other entries were rougher."}, "notes": ["r is in Voigt's notation, with x, y and z along a, b and c. Symmetry gives the entries that aren't listed, and all change sign in the inverted crystal.", "Each largest value is over all polarisations of the light and directions of the field. The field's sense, which isn't given, is the one that makes r positive, and its parts' signs follow that.", "A field E changes the refractive index n by −n³rE/2.", "r²SCAN can make the gap of an oxide of Zn far too narrow and the electrons' response too large, as in our tests it made ZnO's d₃₃ three times what Zu et al. (arXiv:2304.14532) measured.", "The remaining notes are on the crystal's structure and ground state.", "The gap in r²SCAN is typically 20 to 30% too narrow, by our tests."], "structure": {"cell": {"a": 3.765, "b": 16.279, "c": 4.946}, "sites": [["Ba", "2a", 0, 0, 0], ["Zn", "4d", 0, 0.2658, 0.4761], ["Ti", "4d", 0, 0.3856, 0.9916], ["O", "2b", 0, 0.5, 0.8976], ["O", "4d", 0, 0.1189, 0.4083], ["O", "4d", 0, 0.2683, 0.8793], ["O", "4d", 0, 0.3842, 0.352]], "relaxed_in": "r²SCAN", "starting_structure": "a calculated one from the Alexandria database"}, "values": {"largest_r_pm_per_V": 13.1, "largest_n3r_pm_per_V": 129, "largest_n3r_over_the_permittivity_along_the_field_pm_per_V": 5.1, "of_the_largest_r": {"light_polarised": "at θ = 46° from z and φ = 0° from x", "field": "at θ = 83° from z and φ = 0° from x", "electrons_part_pm_per_V": 1.76, "ions_part_pm_per_V": 11.3, "clamped_permittivity_along_the_field": 31.5, "vibrations_that_give_most": [{"frequency_cm-1": 274, "part_pm_per_V": 6.55, "kinetic_energy": "77% on O and 15% on Ti"}, {"frequency_cm-1": 158, "part_pm_per_V": 1.63, "kinetic_energy": "57% on Ti, 24% on Ba and 11% on Zn"}, {"frequency_cm-1": 107, "part_pm_per_V": 1.16, "kinetic_energy": "46% on Zn and 46% on Ba"}]}, "of_the_largest_n3r_over_the_permittivity": {"light_polarised": "at θ = 59° from z and φ = 0° from x", "field": "at θ = 30° from z and φ = 0° from x", "refractive_index": 2.184, "r_pm_per_V": 8.07, "electrons_part_pm_per_V": 1.43, "ions_part_pm_per_V": 6.64, "clamped_permittivity_along_the_field": 16.5, "vibrations_that_give_most": [{"frequency_cm-1": 274, "part_pm_per_V": 2.91, "kinetic_energy": "77% on O and 15% on Ti"}, {"frequency_cm-1": 162, "part_pm_per_V": 1.39, "kinetic_energy": "38% on O, 35% on Zn, 16% on Ti and 10% on Ba"}]}, "r_pm_per_V": {"r51": 13.0, "r42": 7.03, "r23": 4.38, "r13": 4.06, "r33": -0.97}, "electrons_parts_pm_per_V": {"r51": 1.75, "r42": 2.02, "r23": 1.85, "r13": 1.45, "r33": -1.12}, "ions_parts_pm_per_V": {"r51": 11.2, "r42": 5.0, "r23": 2.53, "r13": 2.61, "r33": 0.15}, "refractive_indices_for_light_polarised": {"along a": 2.245, "along b": 2.135, "along c": 2.039}}, "ground_state": {"method": "r²SCAN", "program": "dft", "energy_above_hull_meV_per_atom": 59, "magnetic_order": "none"}, "notes_on_the_results": {"notes": ["The electrons' response keeps r²SCAN's own gap, which is about 2.8 eV on its k-mesh, though a mesh can miss the band edges. The cell is clamped, as above its acoustic resonances, so the part that a piezoelectric strain adds is left out.", "The product n³r is largest for about the same light and field as r."]}, "run_times": {"this_property": ["r²SCAN DFPT Raman tensors and χ⁽²⁾ with their ground state (12 atoms, 4×4×4 k-mesh, 6×6×6 k-mesh for the density and further k-points of its own for the field's response): 1.8 min on 16 vCPUs (Intel Xeon).", "r²SCAN DFPT Γ-point phonons, permittivity and Born charges with their ground state (12 atoms, 64 k-points, further k-points of its own for the field's response): 17 s on 16 vCPUs (AMD EPYC).", "Together these used 33 vCPU-minutes."]}}